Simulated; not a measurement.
{"formula": "CuInCr4Te8", "space_group": "F-43m", "property": "magnetocrystalline anisotropy and orbital moments", "method": {"name": "r²SCAN with spin–orbit coupling, by second variation with a local stand-in for r²SCAN's exchange–correlation kernel in the spins' response", "program": "dft", "known_error": "We haven't tested its orbital moments against measurements."}, "notes": ["Orbital moments are means over a site's atoms, within atomic spheres, in second variation, and positive where parallel to the atom's spin.", "The finest k-mesh has 125 points, with 203 empty bands and a smearing of 0.1 eV.", "An element's sites are numbered as they come in the structure.", "The remaining notes are on the crystal's structure and ground state.", "r²SCAN+rVV10 can give a metal moments that are too large, or that the real one lacks, and can choose the wrong order."], "caution": "The crystal's structure or ground state is in some doubt; see the notes after the results.", "structure": {"cell": {"a": 11.435}, "sites": [["Cu", "4a", 0, 0, 0], ["In", "4c", 0.25, 0.25, 0.25], ["Cr", "16e", 0.6293, 0.6293, 0.6293], ["Te", "16e", 0.3892, 0.3892, 0.3892], ["Te", "16e", 0.8678, 0.8678, 0.8678]], "relaxed_in": "r²SCAN+rVV10", "starting_structure": "a calculated one, made by putting other elements into a structure from the Materials Project or the Crystallography Open Database and relaxing it with the learned potential PET-OMat"}, "values": {"anisotropy_constant_MJ_per_m3": null, "spin_magnetisation_T": 0.37, "orbital_moments_μB": {"spins along a": {"Cu": 0.003, "Cr": 0.016, "Te1": 0.007, "Te2": 0.011}}}, "ground_state": {"method": "r²SCAN+rVV10", "program": "dft", "energy_above_hull_meV_per_atom": 3, "magnetic_order": "ferromagnetic"}, "notes_on_the_results": {"notes": ["Spin–orbit coupling is added to the collinear state by second variation. In r²SCAN the spin moments within atomic spheres are Cu −0.10, Cr 3.15, Te1 −0.11, Te2 −0.15 μB.", "The crystal and its order are cubic, so to second order in the coupling no direction is favoured. The fourth-order constant that is left isn't calculated. In a metal it is usually some hundredths of a MJ/m³, but can be much more where an atom has a large orbital moment.", "The remaining notes are on the crystal's structure and ground state.", "The ground state's bands, in r²SCAN+rVV10, touch or overlap only slightly, and that functional can close a real gap.", "Spin–orbit coupling takes the ground state's density of states at the Fermi level from 0.06 to 0.10 per eV per atom."]}, "run_times": {"this_property": ["r²SCAN single point with force-theorem magnetic anisotropy (14 atoms, 5×5×5 k-mesh, spin-polarised): 70 s on 16 vCPUs (AMD EPYC)."]}}